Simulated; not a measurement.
{"formula": "LaRh3Ga2", "space_group": "P6/mmm", "property": "surface energy and work function", "of": {"face": "(1 1 -2 1)", "terminations": ["LaRh2Ga2, with Rh at 1.13 Å beneath it as cut", "Rh, with LaRh2Ga2 at 1.13 Å beneath it as cut"]}, "method": {"name": "r²SCAN on a slab", "program": "dft", "known_error": "In our r²SCAN tests, work functions were 0.2 eV too low on average and up to 0.7 (37 faces of 16 crystals), and five elements' mean surface energies within 21% of measurement; compounds' are untested."}, "notes": ["The surface stress is rough: in our test on one face of a metal, it went from 0.8 to 1.9 N/m with the mesh and the thickness.", "The slab's two sides differ, so its energy and stress are their means, and any pair of numbers is in the order of the terminations.", "The slab is bare and stoichiometric. A learned potential (PET-OMat) chose its cut and starting positions, from which r²SCAN relaxed it, with its middle held. A reconstruction may have been missed, and no other thickness was tried."], "structure": {"cell": {"a": 5.654, "c": 3.79}, "sites": [["La", "1a", 0, 0, 0], ["Rh", "3g", 0.5, 0, 0.5], ["Ga", "2c", "1/3", "2/3", 0]], "relaxed_in": "r²SCAN", "starting_structure": "a calculated one from the Materials Project", "slab": {"atoms": 30, "thickness_A": 11.3, "surface_cell": {"a": 6.81, "b": 6.81, "gamma": 92.0}}}, "values": {"mean_surface_energy_J_per_m2": 1.58, "work_function_eV": [3.89, 4.26], "mean_tensile_surface_stress_averaged_over_directions_N_per_m": 1.5, "outer_atoms_move_out_from_slab_middle_A": [{"Rh": -0.14, "La": -0.09, "Ga": 0.16}, {"Rh": -0.52}]}, "ground_state": {"method": "r²SCAN", "program": "dft", "energy_above_hull_meV_per_atom": 0, "magnetic_order": "none"}, "notes_on_the_results": {"notes": ["The cut breaks 17.3 La–Rh (3.40 Å), 13.0 Rh–Ga (2.50 Å), 8.6 La–Ga (3.26 Å), 8.6 Rh–Rh (2.83 Å) and 2.2 La–La (3.79 Å) bonds per nm², for the two new faces together.", "Another cut of this face gives 1.56 J/m²."]}, "run_times": {"this_property": ["The learned potential PET-OMat, first guess at the structure, which DFT may not use (6 atoms): 6 s on 4 vCPUs (AMD EPYC).", "The learned potential PET-OMat, screening and relaxations of candidate slabs, 4 runs (at most 112 atoms): from 46 s (1 face) to 4.4 min (11 faces) on 16 vCPUs (AMD EPYC), summing to 7.5 min.", "r²SCAN relaxation in a fixed cell, 6 runs (cell with vacuum): from 23 s (24 atoms, 49 k-points, 5 steps) to 3.6 min (60 atoms, 18 k-points, 7 steps) on 16 vCPUs (AMD EPYC), summing to 9.5 min.", "r²SCAN single point, 8 runs: from 17 s (24 atoms, 100 k-points, cell with vacuum) to 92 s (60 atoms, 32 k-points, cell with vacuum) on 16 vCPUs (AMD EPYC), summing to 7.7 min.", "r²SCAN single point, 4 runs: from 14 s (6 atoms, 1,800 k-points) to 4.6 min (12 atoms, 928 k-points) on 4 vCPUs, summing to 6.1 min.", "Together these used 7.0 vCPU-hours.", "These runs were for 6 cuts of its faces together."]}}